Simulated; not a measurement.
{"material": "P6₃/mmc ZrNi₃(0001) on Pbcn Mo₂C(010)", "family": "joints between two conductors", "design": {"substrate": "Mo2C", "film": "ZrNi3", "fit": 1}, "method": "One abrupt interface between two stoichiometric slabs in vacuum, at 0 K, with the film strained to the substrate. Indices are on the axes of each space group's standard setting. Each crystal was relaxed beforehand in r²SCAN+rVV10 in VASP. The learned potential PET-MAD ranked its faces and endings, and with D3 chose the arrangement, and but for magnetic metals and some other magnets set the film's thinning and inner displacements and each slab's far face, which DFT holds as they are. r²SCAN+rVV10 in our DFT code (PAW, 480 eV, dipole correction) relaxed up to 6 Å on each side of the interface, and the same atoms of each slab alone, for up to three pairs of endings. The values are those of the pair with the highest work of separation less the cost of its two cuts, which is the potential's less what the bare slabs gain in DFT.", "check_against_measurements": {"summary": "The works were compared with published values for 30 pairs. The 6 pairs of solid elements, whose values rest on estimated surface energies, were 0.27 J/m² off (root mean square), but the 24 of a metal on a carbide, nitride or boride, mostly measured as liquid drops and then raised by 28% (the median by which the solid metals' calculated surface energies exceed their liquids' measured surface tensions), were 1.3 J/m² too high on average, and their differences hardly beat predicting none (1.15 against 1.26 J/m²). The work functions of 41 faces, nearly all of elements, were 0.31 eV off, and 0.11 eV too low on average. Works between other compounds, and the distance, are unchecked. About a fifth of the library was added after this comparison: most of its magnets, ordered alloys and semimetals, every crystal of over 24 atoms, and those with Pr, Nd or a noble gas.", "properties": {"work of separation": {"bar": "missed, with an error in a change of 1.18 J/m², against a bar of 0.45 and 1.44 for predicting no change", "least_change_taken_as_resolved": "1.45 J/m²"}, "contact potential": {"bar": "missed, with an error in a change of 0.41 eV, against a bar of 0.30 and 0.82 for predicting no change", "least_change_taken_as_resolved": "0.45 eV"}}}, "warnings": ["Nothing tests how far the two crystals would react in time, or whether this interface could be grown. Other faces, endings or oxygen contents can give very different values."], "caution": "Some of these results are doubtful; see the notes after them.", "substrate": {"formula": "Mo2C", "space_group": "Pbcn", "lattice_lengths_A": [4.721, 6.046, 5.207], "face": "(010)", "cells_in_the_ending": 1, "outer_planes_before_relaxing": "Mo₂C, Mo₂C at 1.5 Å", "on_the_relaxed_bare_face": "each element's outermost atom lies at a depth of 0.0 Å for C and 0.3 Å for Mo", "bare_work_function_eV": 4.19}, "film": {"formula": "ZrNi3", "space_group": "P6_3/mmc", "lattice_lengths_A": [5.248, 5.248, 4.263], "face": "(0001)", "cells_in_the_ending": 1, "outer_planes_before_relaxing": "ZrNi₃, ZrNi₃ at 2.1 Å", "on_the_relaxed_bare_face": "each element's outermost atom lies at a depth of 0.0 Å for Zr and 0.0 Å for Ni", "note": "The lattice lengths are the unstrained crystal's, and the bare levels the strained film's.", "bare_work_function_eV": 4.7}, "fit": "2 cells of ZrNi₃(0001) on 2 of Mo₂C(010), with [11-20] along [001], in 49.2 Å² and 96 atoms; the film is strained by +3.9% and −0.8% in the plane and −1.3% along its normal", "values": {"work_of_separation_J_per_m2": 4.38, "shortest_distance_across_A": 1.95, "contact_potential_eV": 0.51}, "standard_errors": {"work_of_separation_J_per_m2": 0.04, "contact_potential_eV": 0.11, "shortest_distance_across_A": 0.02}, "definitions": {"work_of_separation_J_per_m2": "The energy to part the interface into two relaxed slabs, with the film still strained.", "shortest_distance_across_A": "The shortest distance between an atom of the substrate and one of the film.", "contact_potential_eV": "The film's work function less the substrate's, on the bare faces that join.", "standard_errors": "Rough allowances for tied endings, a field in a slab, charge in r²SCAN's bands or a semimetal's gap on the k-mesh. They aren't statistical, and leave out the method's own error."}, "search": ["the learned potential PET-MAD, with D3's dispersion, relaxed 32 placings of 2 pairs of endings, and has a work of separation of 4.52 J/m² for this one", "Mo₂C ends, before relaxing and in one cell of its face, in Mo₂C, Mo₂C at 1.5 Å", "ZrNi₃ ends, before relaxing and in one cell of its face, in ZrNi₃, ZrNi₃ at 2.1 Å"], "other_endings": ["in the same DFT with Mo₂C ending in another arrangement of the same planes, which ranks 0.08 J/m² behind: contact potential +0.30 eV and work of separation 4.30 J/m², with a bare work function of 4.41 eV for Mo₂C and Ni–C nearest across (its joined cell's furthest atom, of Ni, moved 0.33 Å)", "another pair of endings ties with the first, in this ranking or in the potential's alone, so its values could have come first"], "bonding": "shortest distance across 1.95 Å (Ni–C, the film's atom first); contacts within 1.17 times their covalent radii and 0.7 Å of both atoms' shortest: Ni–C 8.1 per nm² at 1.95–2.27 Å, Ni–Mo 20.3 per nm² at 2.40–2.90 Å, Zr–C 4.1 per nm² at 2.42–2.47 Å, Zr–Mo 6.1 per nm² at 2.71–3.07 Å", "structure": {"cell_A": [[0.0, 5.207, 0.0], [-9.442, 0.0, 0.0], [0.0, 0.0, 38.4]], "symbols": "C Mo Mo Mo Mo C C Mo Mo Mo Mo C C Mo Mo Mo Mo C C Mo Mo Mo Mo C C Mo Mo Mo Mo C C Mo Mo Mo Mo C C Mo Mo Mo Mo C C Mo Mo Mo Mo C Zr Ni Ni Ni Zr Ni Ni Ni Zr Ni Ni Ni Zr Ni Ni Ni Zr Ni Ni Ni Zr Ni Ni Ni Zr Ni Ni Ni Zr Ni Ni Ni Zr Ni Ni Ni Zr Ni Ni Ni Zr Ni Ni Ni Zr Ni Ni Ni", "substrate_atoms": 48, "positions_from_the_learned_potential_A": [[-2.36, 3.9, 7.7], [-1.11, 0.24, 8.03], [-3.61, 2.35, 8.03], [-3.62, 4.79, 9.24], [-1.1, 3.01, 9.24], [-2.36, 1.3, 9.23], [-4.72, 3.9, 10.83], [-3.51, 2.18, 10.82], [-1.21, 0.42, 10.82], [-1.21, 3.02, 12.28], [-3.52, 4.79, 12.29], [-4.72, 1.3, 12.29], [-2.36, 3.91, 13.81], [-1.13, 0.41, 13.85], [-3.58, 2.2, 13.83], [-3.59, 4.82, 15.24], [-1.13, 3.02, 15.26], [-2.36, 1.31, 15.29], [-4.72, 3.96, 16.79], [-3.52, 2.21, 16.8], [-1.19, 0.39, 16.82], [-1.33, 2.85, 18.14], [-3.37, 4.92, 18.03], [-4.75, 1.32, 18.53], [-7.08, 3.9, 7.7], [-5.83, 0.24, 8.03], [-8.33, 2.35, 8.03], [-8.34, 4.79, 9.24], [-5.82, 3.01, 9.24], [-7.08, 1.3, 9.23], [-9.44, 3.9, 10.83], [-8.23, 2.18, 10.82], [-5.93, 0.42, 10.82], [-5.93, 3.02, 12.28], [-8.24, 4.79, 12.29], [-0.0, 1.3, 12.29], [-7.08, 3.9, 13.82], [-5.88, 0.42, 13.85], [-8.29, 2.18, 13.86], [-8.29, 4.78, 15.29], [-5.88, 3.01, 15.28], [-7.09, 1.3, 15.35], [-0.01, 3.85, 16.85], [-8.24, 2.13, 16.94], [-5.91, 0.49, 16.91], [-5.96, 3.03, 18.13], [-8.18, 4.82, 18.15], [-0.13, 1.18, 18.52], [-2.67, 2.64, 30.7], [-5.02, 3.93, 30.7], [-2.62, 0.03, 30.7], [-5.02, 1.34, 30.7], [-4.19, 0.03, 28.64], [-1.78, 4.02, 28.67], [-4.34, 2.64, 28.66], [-1.79, 1.26, 28.67], [-2.67, 2.64, 26.57], [-5.08, 3.86, 26.56], [-2.48, 0.03, 26.56], [-5.08, 1.42, 26.56], [-4.17, 0.04, 24.45], [-1.78, 4.0, 24.44], [-4.34, 2.64, 24.47], [-1.78, 1.27, 24.45], [-2.66, 2.62, 22.29], [-5.13, 3.81, 22.44], [-2.38, 0.03, 22.38], [-5.13, 1.46, 22.4], [-4.24, 0.02, 20.57], [-1.78, 3.99, 20.26], [-3.67, 2.59, 19.49], [-1.72, 1.23, 20.15], [-7.39, 0.04, 30.7], [-0.3, 1.33, 30.7], [-7.34, 2.64, 30.7], [-0.3, 3.95, 30.7], [-8.91, 2.64, 28.64], [-6.5, 1.41, 28.67], [-9.07, 0.03, 28.66], [-6.51, 3.87, 28.67], [-7.39, 0.03, 26.57], [-0.36, 1.25, 26.56], [-7.2, 2.64, 26.56], [-0.36, 4.03, 26.56], [-8.91, 2.64, 24.49], [-6.51, 1.41, 24.48], [-9.08, 0.03, 24.45], [-6.52, 3.87, 24.49], [-7.39, 0.05, 22.34], [-0.32, 1.28, 22.35], [-7.26, 2.63, 22.41], [-0.31, 3.98, 22.34], [-8.73, 2.56, 20.25], [-6.48, 0.99, 19.63], [-9.11, 5.21, 20.31], [-6.46, 3.75, 20.36]], "relaxed_positions_A": [[-2.36, 3.9, 7.7], [-1.11, 0.24, 8.03], [-3.61, 2.35, 8.03], [-3.62, 4.79, 9.24], [-1.1, 3.01, 9.24], [-2.36, 1.3, 9.23], [-4.72, 3.9, 10.83], [-3.51, 2.18, 10.82], [-1.21, 0.42, 10.82], [-1.21, 3.02, 12.28], [-3.52, 4.79, 12.29], [-4.72, 1.3, 12.29], [-2.36, 3.91, 13.82], [-1.16, 0.43, 13.83], [-3.58, 2.2, 13.82], [-3.6, 4.8, 15.26], [-1.14, 3.01, 15.26], [-2.36, 1.3, 15.31], [-4.74, 3.95, 16.86], [-3.52, 2.21, 16.83], [-1.2, 0.42, 16.87], [-1.29, 2.89, 18.17], [-3.36, 4.9, 18.07], [-4.74, 1.31, 18.55], [-7.08, 3.9, 7.7], [-5.83, 0.24, 8.03], [-8.33, 2.35, 8.03], [-8.34, 4.79, 9.24], [-5.82, 3.01, 9.24], [-7.08, 1.3, 9.23], [-9.44, 3.9, 10.83], [-8.23, 2.18, 10.82], [-5.93, 0.42, 10.82], [-5.93, 3.02, 12.28], [-8.24, 4.79, 12.29], [-0.0, 1.3, 12.29], [-7.08, 3.91, 13.83], [-5.88, 0.43, 13.84], [-8.29, 2.17, 13.84], [-8.31, 4.8, 15.27], [-5.86, 3.03, 15.29], [-7.09, 1.32, 15.36], [-0.04, 3.86, 16.82], [-8.22, 2.14, 16.96], [-5.92, 0.47, 16.9], [-5.98, 3.06, 18.26], [-8.23, 4.81, 18.11], [-0.09, 1.23, 18.58], [-2.59, 2.67, 30.79], [-4.94, 3.96, 30.79], [-2.54, 0.06, 30.79], [-4.94, 1.37, 30.79], [-4.1, 0.06, 28.73], [-1.7, 4.04, 28.76], [-4.26, 2.67, 28.75], [-1.7, 1.29, 28.76], [-2.58, 2.67, 26.66], [-5.0, 3.88, 26.65], [-2.4, 0.06, 26.65], [-5.0, 1.45, 26.65], [-4.04, 0.06, 24.62], [-1.68, 4.04, 24.49], [-4.25, 2.66, 24.59], [-1.69, 1.3, 24.51], [-2.62, 2.66, 22.32], [-5.03, 3.87, 22.63], [-2.35, 0.08, 22.43], [-5.01, 1.42, 22.61], [-4.27, 0.03, 20.61], [-1.72, 4.03, 20.31], [-3.58, 2.59, 19.45], [-1.66, 1.28, 20.21], [-7.31, 0.06, 30.79], [-0.22, 1.36, 30.79], [-7.26, 2.66, 30.79], [-0.22, 3.97, 30.79], [-8.83, 2.67, 28.73], [-6.42, 1.44, 28.76], [-8.98, 0.06, 28.75], [-6.42, 3.89, 28.76], [-7.31, 0.06, 26.66], [-0.27, 1.28, 26.65], [-7.12, 2.67, 26.65], [-0.27, 4.06, 26.65], [-8.85, 2.67, 24.58], [-6.45, 1.41, 24.57], [-8.95, 0.06, 24.48], [-6.45, 3.92, 24.57], [-7.3, 0.06, 22.27], [-0.23, 1.34, 22.39], [-7.21, 2.66, 22.56], [-0.22, 4.03, 22.36], [-8.48, 2.64, 20.25], [-6.48, 0.72, 19.46], [-9.08, 5.28, 20.3], [-5.71, 2.71, 20.69]], "largest_force_eV_per_A": 0.047}, "notes_on_the_results": {"warnings": ["The joined cell has rearranged, moving an atom of Ni in ZrNi₃ by 1.4 Å, and another search could end elsewhere."]}, "run_times": ["structure search with the learned potential PET-MAD and D3 (96 atoms): 168 s on 16 vCPUs (AMD EPYC).", "r²SCAN+rVV10 relaxation of a slab in our DFT code, 5 runs (48 to 96 atoms): 73 to 705 s each on 16 vCPUs (AMD EPYC, Intel Xeon).", "r²SCAN+rVV10 single point of a slab in our DFT code, 5 runs (48 to 96 atoms): 33 to 392 s each on 16 vCPUs (AMD EPYC, Intel Xeon)."]}